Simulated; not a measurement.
{"formula": "HgFeO3", "space_group": "P2_1/m", "property": "effective masses", "method": {"name": "r²SCAN+U+rVV10 without spin–orbit coupling or phonons, as the bare bands' conductivity masses, averaged over each edge's carriers at 300 K", "program": "The DFT code and BoltzTraP2 26.3.1", "known_error": "We have no test on magnets, whose masses depend strongly on the functional and the U."}, "notes": ["A carrier's mass is the harmonic mean over directions.", "The distance to the next band is the least at one k-point, among the states within 0.1 eV of the edge.", "The moments are held in their order, which a real crystal may have lost at 300 K. Another order, even of nearly the same energy, can halve or double a heavy mass.", "These masses can depend strongly on the U, and with the same U two codes differed by a quarter in one of our tests. Real carriers in such a crystal may hop as small polarons, which are left out.", "Coordinates of k are in the reciprocal axes of the conventional cell.", "The remaining notes are on the crystal's structure and ground state.", "In our tests on oxides, the gap in r²SCAN with a U missed measured ones by 0.5 eV on average, and was about as often too wide as too narrow.", "With spin–orbit coupling a gap in r²SCAN+U+rVV10 is usually too narrow, so it needn't be nearer the real one than the gap without.", "r²SCAN+U+rVV10 can choose the wrong magnetic order, or give one to a crystal that really has none."], "caution": "Some of these results are doubtful; see the notes after them.", "structure": {"cell": {"a": 5.465, "b": 3.455, "c": 7.552, "beta": 106.28}, "sites": [["Hg", "2e", 0.2004, 0.25, 0.3534], ["Fe", "2e", 0.373, 0.25, 0.8405], ["O", "2e", 0.0579, 0.25, 0.6724], ["O", "2e", 0.5544, 0.25, 0.6672], ["O", "2e", 0.6682, 0.25, 0.0595]], "relaxed_in": "r²SCAN+U+rVV10 (U = 2.5 eV on Fe)", "starting_structure": "a calculated one from the Alexandria database"}, "values": {"electron_mass_mₑ": 0.47, "electron_masses_by_direction_mₑ": {"along b": 0.19, "at 3° from a": 0.94, "at 3° from the normal to the ab plane": 8.1}, "electron_density_of_states_mass_mₑ": 1.4, "effective_density_of_conduction_states_at_300_K_per_cm3": 4.2e+19, "conduction_bottom_at": "near k = (0.49, 0.18, −0.52)", "distance_to_the_next_conduction_band_of_its_spin_eV": 1.94, "hole_mass_mₑ": 1.2, "hole_masses_by_direction_mₑ": {"along b": 0.48, "at 2° from a": 3.3, "at 2° from the normal to the ab plane": 5.6}, "hole_density_of_states_mass_mₑ": 4.8, "effective_density_of_valence_states_at_300_K_per_cm3": 2.6e+20, "valence_top_at": "near k = (0.49, 0.18, −0.52)", "distance_to_the_next_valence_band_of_its_spin_eV": 0.02}, "ground_state": {"method": "r²SCAN+U+rVV10", "program": "dft", "energy_above_hull_meV_per_atom": 186, "magnetic_order": "antiferromagnetic"}, "notes_on_the_results": {"notes": ["Spin–orbit coupling, which is left out, takes much of r²SCAN+U+rVV10's gap, so the real masses may be far from these, and even several times lighter.", "HSE06 puts the valence top at zone-boundary point k = (0, 0, 0.5), so the holes' masses may differ from these.", "The real crystal may be a metal, without these band edges."]}, "run_times": {"this_property": ["r²SCAN+U+rVV10 single point with band energies, 6 runs (10 atoms, 280 k-points, spin-polarised): from 12 s (bands at 2 k-points) to 37 s (bands at 320 k-points) on 16 vCPUs, summing to 2.6 min.", "BoltzTraP2, band interpolation and Boltzmann transport (10 atoms, 6 bands, 619 irreducible k-points): 7 s on 4 vCPUs (AMD EPYC).", "Together these used 43 vCPU-minutes."]}}